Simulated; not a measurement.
{"formula": "Sc2ZrO", "space_group": "Cmmm", "property": "electric field gradients and quadrupole couplings", "method": {"name": "r²SCAN", "program": "dft", "known_error": "In our tests on 74 crystals, 83 quadrupole couplings of various elements lay typically 10% from the measured ones, and within 25% four times in five, though small ones can be far off."}, "notes": ["The gradients are for atoms at rest. Vzz is the tensor's principal value of largest size. A coupling is the size of eQVzz/h, for the isotope's tabulated quadrupole moment Q (Stone, IAEA, INDC(NDS)-0833, 2021). A site's number counts its element's sites in the structure's order."], "caution": "Some of these results are doubtful; see the notes after them.", "structure": {"cell": {"a": 5.199, "b": 8.727, "c": 6.297}, "sites": [["Sc", "8n", 0, 0.332, 0.2467], ["Zr", "2a", 0, 0, 0], ["Zr", "2d", 0, 0, 0.5], ["O", "4e", 0.25, 0.25, 0]], "relaxed_in": "r²SCAN", "starting_structure": "a calculated one from the Alexandria database"}, "values": {"sites": {"Sc": {"Vzz_1e21_V_per_m2": 2.97, "asymmetry": 0.91, "Vzz_axis": "at 86° to its shortest bond (to O)", "isotope": "45Sc", "quadrupole_coupling_size_MHz": 15.8, "highest_NQR_line_MHz": 3.08}, "Zr1": {"Vzz_1e21_V_per_m2": -10.9, "asymmetry": 0.14, "isotope": "91Zr", "quadrupole_coupling_size_MHz": 46.5, "highest_NQR_line_MHz": 13.9}, "Zr2": {"Vzz_1e21_V_per_m2": -6.89, "asymmetry": 0.45, "isotope": "91Zr", "quadrupole_coupling_size_MHz": 29.3, "highest_NQR_line_MHz": 8.48}, "O": {"Vzz_1e21_V_per_m2": 4.08, "asymmetry": 0.56, "isotope": "17O", "quadrupole_coupling_size_MHz": 2.52, "highest_NQR_line_MHz": 0.719}}}, "ground_state": {"method": "r²SCAN", "program": "dft", "energy_above_hull_meV_per_atom": 89, "magnetic_order": "none"}, "notes_on_the_results": {"notes": ["At Zr1, Zr2 and O, a coarser mesh of k-points may change the gradient by up to a quarter, or by 0.04 × 10²¹ V/m² where it is small.", "Where the asymmetry is near 1, Vzz's sign and axis say little.", "The remaining notes are on the crystal's structure and ground state.", "Another structure of this formula, one from Alexandria in space group P6_3/mmc, lies 56 meV per atom below the crystal."]}, "run_times": {"this_property": ["r²SCAN single point with electric field gradients, 2 runs (8 atoms): 9 s (1,280 k-points) and 16 s (2,816 k-points) on 16 vCPUs (AMD EPYC)."]}}